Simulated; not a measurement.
{"formula": "Rb3TlBi2Se6", "space_group": "C2/m", "property": "Bader charges", "method": {"name": "r²SCAN+rVV10, with Bader's analysis of the density", "program": "our DFT code", "known_error": "In our tests on over 100 crystals, our DFT code's and VASP's mean charges of an element differed by 0.01 e in the median, and by about 0.3 e at most, in perchlorates, where our DFT code's match a calculation with all the electrons."}, "notes": ["A Bader charge is not an oxidation state: in a salt it's usually smaller, and in an alloy it also counts how the atoms share the space.", "Our own script averages the atoms' charges, and gives any maximum of the density on a bond between two like atoms of a non-metal or metalloid to those atoms.", "The values leave out spin–orbit coupling.", "The remaining notes are on the crystal's structure and ground state.", "Without spin–orbit coupling, a narrow gap in r²SCAN+rVV10 of a compound of Sb, Te, Hg or Tl can be too wide as well as too narrow."], "structure": {"cell": {"a": 7.377, "b": 12.769, "c": 8.313, "beta": 107.22}, "sites": [["Rb", "2a", 0, 0, 0], ["Rb", "4g", 0, 0.3304, 0], ["Tl", "2d", 0, 0.5, 0.5], ["Bi", "4h", 0, 0.1662, 0.5], ["Se", "4i", 0.2418, 0, 0.7032], ["Se", "8j", 0.2299, 0.3371, 0.7015]], "relaxed_in": "r²SCAN+rVV10", "starting_structure": "a calculated one from the Alexandria database"}, "values": {"mean_charges_e": {"Rb": 0.78, "Tl": 0.88, "Bi": 1.19, "Se": -0.93}, "mean_basin_volumes_Å3": {"Rb": 28.5, "Tl": 22.0, "Bi": 24.1, "Se": 36.4}}, "ground_state": {"method": "r²SCAN+rVV10", "program": "our DFT code", "energy_above_hull_meV_per_atom": 42, "magnetic_order": "none"}, "run_times": {"this_property": ["Our DFT code, r²SCAN+rVV10 single point with Bader charges (12 atoms, 100 k-points): 17 s on 16 vCPUs (Intel Xeon)."]}}